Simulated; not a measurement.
{"material": "amorphous SiO₂/largely crystalline HfO₂ with an oxide layer of 75% Lu and 25% Dy", "family": "dipole layers between amorphous silica and largely crystalline hafnia", "design": {"dopant": "Dy", "codopant": "Lu", "share": 75}, "added_cations_1e14_per_cm2": {"Dy": 1.81, "Lu": 5.44}, "method": "Learned potentials made this structure. NEP89 quenched the two films, and PET-MAD relaxed them, and then, with every mass set to 25 u, melted the middle of the stack at 5000 K, held it at 3200 K for 4.5 ps, cooled it to 1400 K in 9 ps and then to 100 K, and relaxed it. r²SCAN in our DFT code at 500 eV (PAW, Γ point, dipole correction) then relaxed it for up to 12 steps, towards 0.12 eV/Å. Atoms tagged 0 stayed where the potentials put them, and those tagged 2 moved as one body. The undoped stacks' and crystalline oxides' values were calculated beforehand in our DFT code, with the same PAW files. A threshold shift is the vacuum step of a blank, which is the same stack with a layer of HfO₂, less this stack's. The learned potential is poor for open 4f shells, so it melted Y in place of Dy, and only the DFT relaxation tells the two apart. There Dy is trivalent, with its 4f electrons held in the core, so their levels are left out of the gap.", "check_against_measurements": "This method missed its check: for six elements, differences between mean shifts were 0.32 V off, where 0.25 was allowed and predicting no change gives 0.44. That supports a large change's direction, and not its size. The other quantities are unchecked. Measured with Dy alone, in other stacks: about −0.25 V from a 1 nm cap, of which an unknown share reached the interface (Van Elshocht et al., Journal of Vacuum Science and Technology B 27, 209, 2009). No measured shift was compared for Lu.", "limits": "There is no silicon channel, gate metal or fixed charge, and the layer was put at the interface by hand. The potentials have no explicit long-range electrostatics. PET-MAD's energies favour large dipoles more than r²SCAN's do, so it probably exaggerates differences between layers. The slab's free faces can set its gap. The melt's height is fixed by an assumed volume for each oxide, which the added thickness mostly repeats.", "note": "This is one small glass. Its step scatters from glass to glass by 0.6 to 1.2 V, depending on the layer, so only the mean of many is a prediction. A state's shares are as our DFT code divides it among the atoms, and another division would give other shares.", "caution": "Some of these results are doubtful; see the notes after them.", "zero_of_the_shifts": "The blank only adds HfO₂ to HfO₂, which should shift nothing, yet its vacuum step lies 0.26 ± 0.05 V from that of the stack with no layer, for an unknown cause. So the zero of these shifts is unsure by about that much, and those from the blank were mostly more negative than the measured ones.", "threshold_shift_of_all_cells_V": {"mean": -0.384, "standard_error": 0.072, "cells": 127, "mean_from_the_stack_with_no_layer": -0.117}, "r2SCAN": {"vacuum_step_hafnia_less_silica_eV": -2.501, "slab_gap_eV": 3.047, "highest_filled_state_shares": {"O": 0.88, "Si": 0.02, "Hf": 0.0, "Lu": 0.09, "Dy": 0.0}, "lowest_empty_state_shares": {"O": 0.4, "Si": 0.0, "Hf": 0.59, "Lu": 0.0, "Dy": 0.0}, "threshold_shift_V": 0.908, "largest_force_left_eV_per_angstrom": 0.081, "dopants": {"Dy": {"effective_coordination_number": 5.72, "oxygen_bond_angstrom": 2.273, "share_of_its_oxygens_on_Si": 0.62, "share_of_its_oxygens_on_Hf": 0.46}, "Lu": {"effective_coordination_number": 4.73, "oxygen_bond_angstrom": 2.179, "share_of_its_oxygens_on_Si": 0.69, "share_of_its_oxygens_on_Hf": 0.38}}, "Si_O_Si_bridges": 39, "oxygens_on_one_Si": 19, "O_O_bonds": 0}, "structure_from_the_learned_potentials": {"cell_angstrom": [10.5, 10.5, 29.0], "elements": "O O O Si O Si O Si O O O Si Si O Si O Si O O Si O O O Si Si O O O Si Si O Si O Si O Si O Si O Si O O Si O Si O O O O Si O O O O O O O O O O Si O Si O Si O O O O O Si O O O O O Hf O Hf Hf Hf Hf O O O O Hf O O Hf O O Hf O O Hf O O Hf O O O Hf O O O O Hf O Hf Hf O O O Hf O Hf O Hf O Hf O O Hf O O O O O O O O O O Hf Hf O Hf O Hf O O Hf O O O Lu O O O O Lu O O O O Lu Lu Dy Lu Dy O O Lu", "tags": "00010110010111000001011011011100011010101001101101001010110000110101000111112111221121212222221222112111212122122211121211122221211211212212211211111111111111111111", "positions_angstrom": [[5.747, 2.725, 7.61], [1.735, 3.892, 5.642], [0.318, 4.396, 7.788], [6.526, 2.8, 9.004], [6.294, 5.914, 7.47], [7.037, 8.168, 10.52], [1.448, 3.811, 10.178], [0.259, 4.372, 6.161], [9.318, 0.576, 5.38], [9.84, 7.279, 12.264], [5.131, 6.697, 5.374], [7.335, 1.414, 15.783], [0.555, 4.857, 9.372], [9.756, 9.912, 12.242], [8.843, 1.992, 6.04], [10.344, 5.91, 5.758], [7.461, 5.685, 8.572], [9.013, 8.357, 6.02], [1.593, 8.544, 7.744], [2.698, 5.281, 14.392], [6.5, 4.325, 5.419], [5.769, 8.835, 9.682], [5.837, 1.946, 12.954], [5.953, 2.95, 6.021], [1.6, 7.916, 9.247], [6.801, 7.943, 12.084], [3.918, 0.04, 8.607], [9.751, 5.034, 10.359], [9.812, 8.57, 11.329], [4.346, 8.96, 8.938], [9.634, 3.344, 5.55], [9.035, 6.769, 6.222], [1.346, 0.962, 8.412], [0.363, 0.071, 13.275], [7.296, 1.398, 9.102], [6.416, 5.857, 5.841], [0.731, 8.615, 10.43], [2.049, 9.017, 6.261], [5.662, 2.964, 10.374], [10.226, 0.905, 8.443], [7.11, 6.523, 9.937], [4.352, 7.884, 7.713], [3.193, 3.701, 6.37], [1.346, 6.344, 9.215], [8.871, 4.152, 14.767], [0.735, 9.336, 5.404], [3.129, 8.324, 9.923], [8.191, 2.677, 15.056], [9.304, 1.963, 7.609], [6.472, 2.901, 11.815], [8.743, 6.346, 7.795], [9.842, 10.011, 7.716], [0.669, 1.58, 12.881], [4.4, 3.028, 5.457], [1.598, 4.809, 13.348], [3.531, 5.275, 6.851], [7.088, 0.17, 14.812], [8.015, 2.42, 11.404], [7.236, 1.981, 5.705], [2.794, 10.474, 6.369], [9.833, 9.723, 6.116], [7.792, 6.409, 5.266], [8.127, 1.069, 10.47], [6.592, 4.363, 12.489], [3.943, 6.858, 6.477], [9.681, 0.919, 9.97], [7.516, 4.09, 8.889], [8.196, 0.644, 16.995], [2.828, 7.73, 5.664], [3.059, 2.506, 7.492], [2.815, 0.906, 7.722], [7.274, 10.447, 11.209], [5.802, 5.127, 16.534], [2.454, 0.192, 19.349], [9.21, 0.319, 19.72], [2.241, 7.976, 20.067], [0.494, 5.54, 23.303], [4.03, 2.909, 18.064], [0.516, 1.217, 19.469], [9.597, 9.772, 16.452], [2.245, 8.204, 22.198], [7.492, 5.54, 23.303], [0.506, 10.368, 17.76], [5.767, 8.029, 16.039], [7.494, 6.793, 21.72], [2.453, 5.414, 19.444], [9.243, 8.204, 22.201], [5.639, 5.397, 19.361], [7.491, 4.069, 21.915], [5.74, 2.953, 22.205], [0.492, 9.319, 21.915], [9.241, 4.392, 23.73], [7.494, 0.288, 23.309], [7.491, 1.542, 21.727], [0.58, 7.78, 18.079], [0.493, 0.287, 23.31], [5.747, 9.641, 23.731], [2.243, 4.39, 23.733], [2.174, 9.113, 17.97], [2.226, 2.628, 20.043], [7.496, 9.321, 21.912], [7.687, 5.33, 14.805], [9.34, 3.814, 18.102], [3.9, 7.702, 18.099], [5.738, 1.585, 23.682], [0.424, 2.544, 17.926], [2.241, 6.833, 23.671], [0.658, 6.665, 19.672], [5.743, 6.836, 23.673], [3.992, 5.54, 23.301], [5.463, 9.005, 17.984], [3.989, 4.067, 21.913], [9.241, 9.639, 23.733], [9.244, 1.583, 23.682], [5.839, 3.804, 17.984], [9.321, 2.915, 20.019], [7.229, 6.68, 16.34], [2.24, 1.58, 23.684], [7.405, 6.758, 19.586], [5.74, 4.395, 23.727], [4.02, 6.559, 19.704], [7.567, 2.809, 18.188], [1.616, 9.544, 13.227], [2.241, 2.95, 22.208], [0.492, 6.792, 21.718], [3.993, 6.793, 21.718], [2.245, 9.638, 23.728], [1.807, 8.4, 16.065], [9.245, 6.834, 23.675], [9.246, 7.411, 20.087], [9.78, 4.495, 16.065], [0.492, 1.54, 21.726], [3.911, 9.912, 17.005], [6.023, 2.296, 16.218], [9.241, 2.952, 22.207], [3.958, 1.565, 19.605], [3.99, 1.541, 21.726], [5.746, 8.204, 22.199], [5.749, 2.646, 20.078], [3.995, 0.288, 23.309], [3.997, 9.32, 21.915], [7.272, 8.007, 18.036], [7.542, 1.326, 19.596], [0.493, 4.067, 21.916], [5.703, 7.984, 20.039], [2.12, 5.31, 15.988], [0.447, 6.657, 16.287], [7.977, 5.484, 18.079], [4.338, 9.262, 13.267], [9.429, 4.264, 13.281], [5.806, 0.236, 19.069], [0.612, 3.503, 12.098], [9.058, 7.789, 16.029], [3.953, 4.311, 14.428], [3.09, 6.859, 13.973], [8.615, 8.529, 10.2], [3.794, 8.547, 15.204], [6.254, 10.164, 12.989], [8.359, 5.754, 11.926], [2.797, 8.244, 12.305], [2.109, 3.974, 17.838], [10.218, 10.459, 14.804], [0.22, 5.242, 18.319], [5.856, 3.782, 14.532]]}, "structure_after_r2SCAN": {"cell_angstrom": [10.5, 10.5, 29.0], "elements": "O O O Si O Si O Si O O O Si Si O Si O Si O O Si O O O Si Si O O O Si Si O Si O Si O Si O Si O Si O O Si O Si O O O O Si O O O O O O O O O O Si O Si O Si O O O O O Si O O O O O Hf O Hf Hf Hf Hf O O O O Hf O O Hf O O Hf O O Hf O O Hf O O O Hf O O O O Hf O Hf Hf O O O Hf O Hf O Hf O Hf O O Hf O O O O O O O O O O Hf Hf O Hf O Hf O O Hf O O O Lu O O O O Lu O O O O Lu Lu Dy Lu Dy O O Lu", "tags": "00010110010111000001011011011100011010101001101101001010110000110101000111112111221121212222221222112111212122122211121211122221211211212212211211111111111111111111", "positions_angstrom": [[5.747, 2.725, 7.61], [1.735, 3.892, 5.642], [0.318, 4.396, 7.788], [6.551, 2.783, 8.972], [6.294, 5.914, 7.47], [7.125, 8.328, 10.523], [1.471, 3.796, 10.115], [0.259, 4.372, 6.161], [9.318, 0.576, 5.38], [9.931, 7.265, 12.354], [5.131, 6.697, 5.374], [7.266, 1.572, 15.649], [0.568, 4.865, 9.348], [9.807, 9.904, 12.257], [8.843, 1.992, 6.04], [10.344, 5.91, 5.758], [7.461, 5.685, 8.572], [9.013, 8.357, 6.02], [1.593, 8.544, 7.744], [2.651, 5.424, 14.127], [6.5, 4.325, 5.419], [5.801, 8.827, 9.635], [5.789, 1.905, 12.886], [5.953, 2.95, 6.021], [1.632, 7.906, 9.229], [6.887, 7.961, 12.082], [3.918, 0.04, 8.607], [9.764, 5.053, 10.316], [9.906, 8.532, 11.393], [4.383, 8.968, 8.909], [9.634, 3.344, 5.55], [9.035, 6.769, 6.222], [1.346, 0.962, 8.412], [0.342, 0.084, 13.362], [7.305, 1.36, 9.052], [6.416, 5.857, 5.841], [0.844, 8.598, 10.503], [2.049, 9.017, 6.261], [5.65, 2.876, 10.314], [10.226, 0.905, 8.443], [7.129, 6.571, 9.911], [4.352, 7.884, 7.713], [3.193, 3.701, 6.37], [1.363, 6.347, 9.207], [8.808, 4.251, 14.506], [0.735, 9.336, 5.404], [3.161, 8.319, 9.867], [8.147, 2.802, 14.927], [9.304, 1.963, 7.609], [6.452, 2.824, 11.742], [8.743, 6.346, 7.795], [9.842, 10.011, 7.716], [0.623, 1.604, 12.983], [4.4, 3.028, 5.457], [1.475, 4.974, 13.163], [3.531, 5.275, 6.851], [7.084, 0.24, 14.78], [7.956, 2.202, 11.422], [7.236, 1.981, 5.705], [2.794, 10.474, 6.369], [9.833, 9.723, 6.116], [7.792, 6.409, 5.266], [8.122, 0.957, 10.391], [6.61, 4.314, 12.324], [3.943, 6.858, 6.477], [9.693, 0.876, 9.969], [7.516, 4.09, 8.889], [8.043, 0.869, 16.971], [2.828, 7.73, 5.664], [3.059, 2.506, 7.492], [2.815, 0.906, 7.722], [7.315, 10.204, 11.012], [5.759, 5.308, 16.155], [2.423, 0.483, 19.002], [9.179, 0.545, 19.39], [2.149, 8.309, 19.59], [0.45, 5.809, 22.875], [3.961, 3.175, 17.689], [0.473, 1.492, 19.098], [9.384, 9.778, 16.491], [2.201, 8.473, 21.77], [7.449, 5.81, 22.875], [0.464, 10.645, 17.469], [5.715, 8.262, 15.679], [7.451, 7.062, 21.291], [2.389, 5.768, 19.03], [9.199, 8.473, 21.773], [5.611, 5.717, 18.955], [7.448, 4.338, 21.487], [5.697, 3.222, 21.777], [0.449, 9.588, 21.487], [9.198, 4.662, 23.302], [7.451, 0.557, 22.881], [7.447, 1.811, 21.299], [0.24, 8.177, 17.635], [0.45, 0.556, 22.881], [5.704, 9.91, 23.302], [2.2, 4.66, 23.305], [2.106, 9.405, 17.626], [2.176, 2.927, 19.643], [7.452, 9.591, 21.484], [7.668, 5.47, 14.468], [9.315, 4.102, 17.707], [3.898, 8.01, 17.703], [5.694, 1.854, 23.254], [0.36, 2.819, 17.556], [2.198, 7.102, 23.243], [0.563, 7.039, 19.22], [5.699, 7.105, 23.245], [3.948, 5.809, 22.873], [5.432, 9.326, 17.562], [3.946, 4.336, 21.485], [9.197, 9.908, 23.305], [9.201, 1.852, 23.254], [5.762, 4.056, 17.666], [9.28, 3.136, 19.621], [7.193, 6.895, 15.933], [2.197, 1.85, 23.256], [7.375, 7.134, 19.145], [5.697, 4.664, 23.299], [3.99, 6.843, 19.27], [7.536, 3.18, 17.828], [1.665, 9.626, 13.334], [2.197, 3.219, 21.78], [0.449, 7.061, 21.29], [3.95, 7.062, 21.29], [2.202, 9.907, 23.3], [1.841, 8.461, 15.847], [9.202, 7.103, 23.247], [9.189, 7.769, 19.712], [9.766, 4.69, 15.731], [0.449, 1.809, 21.298], [3.825, 10.218, 16.651], [5.926, 2.434, 16.003], [9.197, 3.221, 21.779], [3.936, 1.807, 19.193], [3.946, 1.81, 21.298], [5.702, 8.473, 21.771], [5.708, 2.944, 19.663], [3.952, 0.557, 22.88], [3.954, 9.589, 21.487], [7.346, 8.45, 17.615], [7.543, 1.577, 19.127], [0.449, 4.336, 21.488], [5.672, 8.297, 19.602], [2.094, 5.498, 15.711], [0.386, 6.866, 15.842], [7.951, 5.859, 17.674], [4.35, 9.378, 12.96], [9.355, 4.229, 13.027], [5.706, 0.532, 18.713], [0.598, 3.482, 12.009], [8.958, 7.884, 15.61], [3.864, 4.401, 14.095], [3.087, 6.98, 13.719], [8.767, 8.4, 10.227], [3.698, 8.783, 14.903], [6.291, 10.142, 12.917], [8.329, 5.854, 11.818], [2.716, 8.371, 12.109], [2.051, 4.218, 17.528], [10.092, 10.412, 14.84], [0.155, 5.55, 17.963], [5.768, 3.907, 14.311]]}, "notes_on_the_results": {"known_limit": "Where our DFT code holds a lanthanide's 4f shell in the core, it uses pslibrary's PAW files with an added f projector. That projector was set by agreement with VASP, so a repeat in VASP isn't wholly independent. "}, "run_times": ["melt and quench of 2 cells with the learned potential PET-MAD, 64 runs (164 atoms): 2,667 to 5,602 s each on 4 vCPUs (AMD EPYC, Intel Xeon).", "r²SCAN relaxation in our DFT code, 127 runs (164 atoms): 112 to 2,844 s each on 16 vCPUs (AMD EPYC, Intel Xeon).", "HSE06 single point in our DFT code, 4 runs (164 atoms): 563 to 2,771 s each on 16 vCPUs (AMD EPYC, Intel Xeon)."]}